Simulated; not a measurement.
{"material": "amorphous SiO₂/largely crystalline HfO₂ with an oxide layer of V, at 3.6×10¹⁴ cations/cm²", "family": "thinner and thicker dipole layers between amorphous silica and largely crystalline hafnia", "design": {"dopant": "V", "codopant": null, "share": 50, "cations": 4}, "added_cations_1e14_per_cm2": {"V": 3.63}, "method": "Learned potentials made this structure. NEP89 quenched the two films, and PET-MAD relaxed them, and then, with every mass set to 25 u, melted the middle of the stack at 5000 K, held it at 3200 K for 4.5 ps, cooled it to 1400 K in 9 ps and then to 100 K, and relaxed it. r²SCAN at 500 eV (PAW, Γ point, dipole correction) then relaxed it for up to 12 steps, towards 0.12 eV/Å. Atoms tagged 0 stayed where the potentials put them, and those tagged 2 moved as one body. The undoped stacks' and crystalline oxides' values were calculated beforehand in the DFT code, with the same PAW files. A threshold shift is the vacuum step of a blank, which is the same stack with a layer of HfO₂, less this stack's. The blank's layer has as many cations as this one. What HSE06 adds to the blank is taken from a blank with eight. No cell was tested for whether bonds still join the silica to the hafnia.", "check_against_measurements": "At this dose the method failed its check. With La, Al and Y, mean shifts from the blank were 0.165 V off, where predicting no shift gives 0.166, though the three came out in the measured order. From the stack with no layer, which wasn't the check's zero, they were 0.05 V off. The measured values were interpolated or scaled from other doses, and the other elements and quantities are unchecked at this one. No measured shift was compared for V.", "limits": "There is no silicon channel, gate metal or fixed charge, and the layer was put at the interface by hand. The potentials have no explicit long-range electrostatics. PET-MAD's energies favour large dipoles more than r²SCAN's do, so it probably exaggerates differences between layers. The slab's free faces can set its gap. The melt's height is fixed by an assumed volume for each oxide, which the added thickness mostly repeats.", "note": "This is one small glass. Its step scatters from glass to glass by 0.6 to 1.2 V, depending on the layer, so only the mean of many is a prediction. A state's shares are as the DFT code divides it among the atoms, and another division would give other shares.", "zero_of_the_shifts": "The blank only adds HfO₂ to HfO₂, which should shift nothing, yet its vacuum step lies 0.21 ± 0.05 V from that of the stack with no layer, for an unknown cause. So the zero of these shifts is unsure by about that much, and those from the blank were mostly more negative than the measured ones. This layer's mean shift is negative from the blank and positive from the stack with no layer, so the calculation doesn't show which way it moves a threshold.", "threshold_shift_of_all_cells_V": {"mean": -0.183, "standard_error": 0.064, "cells": 127, "mean_from_the_stack_with_no_layer": 0.032}, "r2SCAN": {"vacuum_step_hafnia_less_silica_eV": -1.147, "slab_gap_eV": 2.141, "highest_filled_state_shares": {"O": 0.94, "Si": 0.0, "Hf": 0.05, "V": 0.01}, "lowest_empty_state_shares": {"O": 0.23, "Si": 0.0, "Hf": 0.03, "V": 0.74}, "threshold_shift_V": 0.462, "largest_force_left_eV_per_angstrom": 0.438, "dopants": {"V": {"effective_coordination_number": 4.2, "oxygen_bond_angstrom": 1.753, "share_of_its_oxygens_on_Si": 0.06, "share_of_its_oxygens_on_Hf": 0.82}}, "Si_O_Si_bridges": 46, "oxygens_on_one_Si": 4, "O_O_bonds": 0}, "structure_from_the_learned_potentials": {"cell_angstrom": [10.5, 10.5, 28.0], "elements": "O O O Si O Si Si Si O O O O O O Si O Si Si O O O O O O Si O Si O O Si Si Si O Si O O O Si Si O O O O O O O O Si O O O Si O Si O O O O O O Si O Si O Si O Si O Si O Si O O O O O O O Hf O O O O O O Hf Hf Hf O Hf O Hf O O Hf O O O O O O O O O O Hf O O Hf O O O O Hf O Hf Hf O O O O Hf O Hf O O Hf O O O Hf Hf O O Hf Hf Hf Hf O Hf Hf O O Hf O V O O O V O O V V O O O O", "tags": "10100011111111100111100011000101010111110011101110101110000000100111000011211211212212221111122212121121122211221111222221211221111121222221222111111111111111", "positions_angstrom": [[5.738, 7.494, 11.296], [4.009, 0.845, 5.654], [1.39, 1.698, 12.044], [4.506, 9.771, 5.769], [3.148, 3.468, 6.121], [2.521, 4.906, 6.718], [3.34, 4.9, 9.654], [9.131, 2.958, 9.161], [5.08, 9.453, 12.758], [10.028, 5.865, 10.581], [9.334, 2.337, 12.351], [10.031, 9.362, 12.461], [2.224, 5.719, 10.452], [8.505, 7.236, 12.131], [5.055, 2.382, 12.224], [4.399, 2.02, 8.014], [7.486, 9.611, 5.96], [3.884, 2.042, 9.578], [8.306, 8.042, 18.331], [3.044, 0.755, 10.176], [7.444, 9.592, 11.79], [7.993, 0.663, 5.819], [10.472, 0.589, 6.204], [8.596, 8.468, 5.546], [5.924, 9.106, 11.418], [7.421, 5.952, 10.037], [9.773, 7.464, 6.102], [3.448, 8.718, 5.058], [9.188, 4.302, 8.231], [2.608, 0.67, 11.759], [3.411, 1.947, 6.716], [8.523, 5.893, 11.231], [0.634, 7.739, 5.212], [0.265, 2.796, 11.701], [2.069, 1.305, 7.375], [2.14, 9.724, 12.336], [1.084, 7.231, 12.283], [8.791, 8.75, 11.612], [0.957, 6.626, 10.777], [7.895, 2.919, 10.206], [2.666, 6.396, 6.01], [0.243, 10.16, 8.599], [9.102, 8.712, 10.01], [2.939, 3.343, 9.832], [10.476, 5.866, 14.733], [9.349, 5.873, 6.029], [5.705, 9.678, 9.852], [0.974, 8.737, 12.935], [1.063, 7.912, 9.796], [8.902, 1.745, 8.097], [5.106, 2.352, 10.599], [9.834, 4.478, 6.743], [4.828, 5.306, 10.149], [7.951, 3.026, 11.837], [10.487, 2.877, 10.084], [1.863, 9.152, 6.898], [10.144, 7.732, 7.679], [6.03, 9.548, 5.187], [9.42, 3.087, 5.938], [0.948, 4.583, 6.892], [9.185, 1.55, 6.497], [3.348, 5.159, 8.075], [5.901, 6.512, 10.024], [7.209, 9.273, 7.523], [2.166, 7.961, 5.784], [6.666, 2.333, 12.546], [10.361, 8.639, 9.0], [8.127, 4.622, 12.16], [1.078, 0.036, 7.259], [4.611, 9.432, 7.367], [5.838, 8.989, 8.321], [5.655, 7.423, 8.71], [8.893, 8.441, 15.203], [3.15, 8.275, 18.896], [1.712, 4.388, 22.89], [8.07, 10.269, 16.949], [4.185, 1.022, 15.319], [4.151, 0.879, 22.94], [0.075, 7.761, 16.069], [8.689, 2.78, 17.38], [1.748, 2.641, 20.933], [5.922, 2.66, 17.294], [1.711, 0.888, 22.886], [6.964, 7.882, 22.891], [8.33, 0.834, 19.037], [5.589, 4.382, 21.417], [0.341, 4.384, 21.414], [8.257, 6.131, 22.514], [0.416, 9.514, 17.204], [7.243, 2.612, 18.855], [8.456, 4.458, 19.129], [2.306, 6.524, 18.862], [6.486, 5.633, 17.287], [4.154, 4.381, 22.941], [5.589, 0.88, 21.418], [9.402, 0.884, 22.942], [3.922, 1.207, 12.582], [1.75, 9.632, 20.932], [9.672, 0.719, 15.332], [9.405, 4.383, 22.94], [0.531, 0.889, 19.241], [0.688, 7.767, 19.288], [9.72, 2.636, 21.124], [6.925, 10.407, 14.512], [5.519, 9.832, 16.949], [8.255, 9.631, 22.516], [9.725, 9.636, 21.127], [4.472, 2.631, 21.127], [4.642, 1.059, 17.481], [4.228, 4.836, 15.621], [6.999, 6.133, 20.931], [9.723, 6.133, 21.121], [5.972, 7.865, 19.318], [2.025, 2.741, 18.726], [1.054, 8.536, 14.532], [9.766, 0.981, 17.563], [8.254, 2.633, 22.517], [4.474, 9.63, 21.124], [7.0, 9.627, 20.933], [6.964, 4.385, 22.887], [1.713, 7.882, 22.884], [5.07, 9.792, 14.747], [1.75, 6.13, 20.928], [7.002, 9.544, 18.677], [0.578, 4.368, 19.245], [4.474, 6.13, 21.124], [0.338, 0.886, 21.417], [1.646, 3.518, 14.777], [5.777, 0.896, 19.218], [1.804, 6.772, 16.727], [1.679, 9.578, 18.846], [4.855, 4.486, 17.654], [9.405, 7.881, 22.937], [5.859, 4.241, 19.382], [0.341, 7.882, 21.412], [5.592, 7.88, 21.417], [3.005, 6.13, 22.513], [3.004, 2.632, 22.516], [4.154, 7.88, 22.941], [7.356, 6.381, 18.818], [3.005, 9.629, 22.515], [6.997, 2.631, 20.934], [6.961, 0.881, 22.887], [3.542, 3.042, 14.943], [4.044, 6.444, 17.445], [1.146, 4.997, 13.96], [4.464, 3.504, 13.221], [0.725, 4.225, 12.378], [9.781, 5.641, 17.185], [3.437, 6.54, 15.836], [3.419, 2.82, 17.072], [4.156, 7.938, 15.213], [9.787, 4.203, 17.993], [8.43, 10.098, 15.298], [2.527, 5.948, 14.22], [3.11, 4.541, 18.878], [0.554, 2.73, 17.396], [2.958, 0.783, 18.54]]}, "structure_after_r2SCAN": {"cell_angstrom": [10.5, 10.5, 28.0], "elements": "O O O Si O Si Si Si O O O O O O Si O Si Si O O O O O O Si O Si O O Si Si Si O Si O O O Si Si O O O O O O O O Si O O O Si O Si O O O O O O Si O Si O Si O Si O Si O Si O O O O O O O Hf O O O O O O Hf Hf Hf O Hf O Hf O O Hf O O O O O O O O O O Hf O O Hf O O O O Hf O Hf Hf O O O O Hf O Hf O O Hf O O O Hf Hf O O Hf Hf Hf Hf O Hf Hf O O Hf O V O O O V O O V V O O O O", "tags": "10100011111111100111100011000101010111110011101110101110000000100111000011211211212212221111122212121121122211221111222221211221111121222221222111111111111111", "positions_angstrom": [[5.786, 7.632, 11.295], [4.009, 0.845, 5.654], [1.378, 1.577, 11.918], [4.506, 9.771, 5.769], [3.148, 3.468, 6.121], [2.521, 4.906, 6.718], [3.426, 4.92, 9.663], [9.155, 2.957, 9.139], [5.281, 9.826, 12.581], [10.114, 5.921, 10.604], [9.44, 2.365, 12.312], [10.144, 9.401, 12.586], [2.315, 5.732, 10.473], [8.609, 7.271, 12.227], [5.23, 2.468, 12.057], [4.399, 2.02, 8.014], [7.486, 9.611, 5.96], [3.977, 2.026, 9.576], [9.146, 8.438, 17.858], [3.188, 0.733, 10.2], [7.621, 9.636, 11.639], [7.993, 0.663, 5.819], [10.472, 0.589, 6.204], [8.596, 8.468, 5.546], [6.076, 9.241, 11.313], [7.487, 6.058, 10.11], [9.773, 7.464, 6.102], [3.448, 8.718, 5.058], [9.188, 4.302, 8.231], [2.714, 0.701, 11.773], [3.411, 1.947, 6.716], [8.617, 5.955, 11.278], [0.634, 7.739, 5.212], [0.35, 2.744, 11.588], [2.069, 1.305, 7.375], [2.311, 9.749, 12.366], [1.17, 7.312, 12.238], [8.951, 8.76, 11.667], [1.06, 6.675, 10.75], [7.962, 2.979, 10.215], [2.666, 6.396, 6.01], [0.243, 10.16, 8.599], [9.314, 8.625, 10.094], [3.096, 3.353, 9.911], [10.688, 5.317, 14.579], [9.349, 5.873, 6.029], [5.784, 9.762, 9.774], [1.145, 8.771, 13.011], [1.232, 7.883, 9.678], [8.902, 1.745, 8.097], [5.307, 2.252, 10.466], [9.834, 4.478, 6.743], [4.906, 5.358, 10.154], [8.063, 3.066, 11.838], [10.546, 2.833, 9.984], [1.863, 9.152, 6.898], [10.144, 7.732, 7.679], [6.03, 9.548, 5.187], [9.42, 3.087, 5.938], [0.948, 4.583, 6.892], [9.185, 1.55, 6.497], [3.348, 5.159, 8.075], [5.955, 6.585, 10.066], [7.209, 9.273, 7.523], [2.166, 7.961, 5.784], [6.802, 2.291, 12.503], [10.47, 8.614, 8.987], [8.23, 4.655, 12.172], [1.078, 0.036, 7.259], [4.611, 9.432, 7.367], [5.838, 8.989, 8.321], [5.655, 7.423, 8.71], [9.395, 8.674, 15.273], [3.84, 8.606, 18.516], [2.434, 4.75, 22.456], [8.628, 10.77, 16.568], [4.836, 1.243, 15.034], [4.873, 1.241, 22.506], [0.471, 8.137, 16.46], [9.328, 3.21, 16.935], [2.469, 3.004, 20.5], [6.573, 3.005, 16.86], [2.433, 1.25, 22.453], [7.686, 8.245, 22.457], [9.089, 1.238, 18.656], [6.31, 4.745, 20.983], [1.062, 4.747, 20.981], [8.979, 6.494, 22.081], [1.077, 10.036, 16.953], [7.906, 2.952, 18.422], [9.152, 4.701, 18.852], [3.018, 6.824, 18.426], [7.145, 6.022, 16.885], [4.876, 4.743, 22.507], [6.31, 1.243, 20.984], [10.123, 1.246, 22.509], [3.913, 1.532, 12.582], [2.471, 9.995, 20.499], [10.317, 0.929, 14.958], [10.126, 4.745, 22.507], [1.278, 1.33, 18.837], [1.328, 8.122, 18.722], [10.442, 2.998, 20.691], [7.474, 10.378, 14.202], [6.129, 10.083, 16.67], [8.977, 9.993, 22.082], [10.447, 9.998, 20.693], [5.194, 2.993, 20.694], [5.34, 1.4, 17.107], [4.723, 5.076, 15.209], [7.72, 6.496, 20.498], [10.445, 6.496, 20.688], [6.806, 8.194, 18.87], [2.68, 3.08, 18.333], [1.324, 8.549, 14.573], [10.444, 1.365, 17.122], [8.976, 2.995, 22.084], [5.195, 9.992, 20.691], [7.722, 9.99, 20.5], [7.685, 4.747, 22.454], [2.435, 8.244, 22.45], [5.598, 9.931, 14.573], [2.471, 6.492, 20.495], [7.721, 9.914, 18.267], [1.252, 4.756, 18.806], [5.196, 6.493, 20.691], [1.059, 1.249, 20.984], [2.147, 3.435, 14.448], [6.531, 1.24, 18.801], [2.232, 6.928, 16.475], [2.464, 9.993, 18.465], [5.502, 4.865, 17.215], [10.127, 8.244, 22.503], [6.562, 4.601, 18.933], [1.062, 8.244, 20.979], [6.314, 8.243, 20.984], [3.726, 6.492, 22.079], [3.725, 2.995, 22.082], [4.875, 8.242, 22.507], [8.153, 6.688, 18.351], [3.727, 9.992, 22.081], [7.719, 2.994, 20.501], [7.682, 1.244, 22.454], [4.066, 3.197, 14.6], [4.575, 6.706, 16.995], [1.445, 4.869, 13.724], [4.806, 3.814, 12.839], [0.924, 4.156, 12.174], [10.127, 6.134, 17.039], [3.778, 6.703, 15.369], [4.044, 3.098, 16.708], [4.517, 8.117, 14.798], [10.394, 4.556, 17.623], [9.046, 10.299, 14.946], [2.75, 6.066, 14.022], [3.809, 4.833, 18.525], [1.176, 3.142, 17.002], [3.712, 1.133, 18.233]]}, "run_times": ["melt and quench of 2 cells with the learned potential PET-MAD, 64 runs (158 atoms): 4,164 to 5,514 s each on 4 vCPUs (AMD EPYC).", "r²SCAN relaxation, 128 runs (158 atoms): 107 to 878 s each on 16 vCPUs (AMD EPYC, Intel Xeon).", "HSE06 single point, 4 runs (158 atoms): 490 to 1,251 s each on 16 vCPUs (AMD EPYC, Intel Xeon)."]}